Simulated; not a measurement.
{"formula": "La2Sb", "space_group": "I4/mmm", "property": "relaxed structure and formation energy", "method": {"name": "r²SCAN+rVV10", "program": "dft", "known_error": "On compounds with a large volume per atom in our tests, it missed measured formation enthalpies by 0.06 eV per atom and volumes by 1.7% on average. Its competing phases and elements may have used one too. Put on one zero, their energies agreed within 0.13 meV per atom in nine of ten, but about one magnetic run in fifty ended in another state."}, "notes": ["A learned potential took the relaxation's first steps, and DFT finished it. No distortion of lower symmetry was looked for, except any that an order of spins or orbitals brings, so the crystal may be unstable against one.", "The values with spin–orbit coupling rest on a further run, with no atom moved and the spins started along c. All the others leave it out.", "The hull is built from a list of measured and predicted phases of these elements, in the same method. Most of those were relaxed by a learned potential and then loosely by DFT, which in a few left the potential's cell as it was.", "The states at the Fermi level are averaged over about 0.1 eV.", "A label such as La1 counts that element's sites, in the structure's order.", "The formation energy is relative to double hcp La and rhombohedral Sb.", "Our list of phases has no other structure of this formula, so none was compared."], "caution": "Some of these results are doubtful; see the notes after them.", "values": {"formation_energy_eV_per_atom": -1.091, "energy_above_hull_meV_per_atom": 0, "cohesive_energy_eV_per_atom": 4.84, "band_gap_eV": 0.0, "states_at_fermi_level_per_eV_per_atom": 0.9, "unenhanced_sommerfeld_coefficient_mJ_per_K2_per_mol_of_atoms": 2.13, "density_g_per_cm3": 6.81, "volume_Å3_per_atom": 32.49, "magnetic_order": "ferromagnetic", "kind_of_order_is_decided_in_this_method": false, "net_moment_μB_per_formula_unit": 0.82, "formation_energy_with_spin_orbit_eV_per_atom": -1.093, "band_gap_with_spin_orbit_eV": 0.0, "dimensions_of_bonding": 3, "is_polar": false, "nearest_neighbours_Å": {"La–La": 3.25, "La–Sb": 3.36}, "neighbours": {"La1": "8 La (4 at 3.25 and 4 at 4.05 Å) and 4 Sb at 3.40 Å", "La2": "5 Sb at 3.36 Å and 8 La (4 at 4.05 and 4 at 4.12 Å)", "Sb": "9 La (5 at 3.36 and 4 at 3.40 Å)"}, "lowest_mixture_of_other_formulas": [{"formula": "La5Sb3", "space_group": "P6_3/mcm", "share_of_atoms": 0.889, "formation_energy_eV_per_atom": -1.187, "structure_is_from": "the Materials Project"}, {"formula": "La", "share_of_atoms": 0.111}], "energy_above_that_mixture_meV_per_atom": -36}, "measured": ["Measured at an unlisted temperature: a = 4.629 Å and c = 18.098 Å (Wang et al., Acta Crystallographica B 36, 220, 1980; COD 2106121). The relaxed volume is 0.5% larger. In the measured cell, the relaxed fractional coordinates put every atom within 0.03 Å of its measured place.", "The measured enthalpy of formation is −1.015 ± 0.022 eV per atom, at 300 K, by direct synthesis calorimetry, taken here to be of the form with space group I4/mmm (Borzone et al., Journal of the Less-Common Metals, 1979).", "The measured superconducting critical temperature is 5.4 K, by magnetic susceptibility, on a polycrystal (Mizoguchi and Hosono, arXiv:1102.1230, 2011).", "A measured enthalpy of formation is usually for about 298 K, and from the elements in their standard states. It includes zero-point motion and the heat that the compound and its elements take up from 0 K, which a calculated formation energy leaves out.", "Measured: band gap 0 eV (a metal, no gap).", "Measured: density 6.87 g/cm³ (298 K, X-ray density).", "Measured: formation enthalpy -293.8 kJ/mol (300 K, direct-reaction isoperibol calorimetry).", "Measured: formation enthalpy -293.8 kJ/mol, or -1.015 eV/atom (300 K, direct-reaction isoperibol calorimetry).", "Measured: volume 32.32 Å³/atom (diffraction)."], "structure": {"cell": {"a": 4.602, "c": 18.406}, "sites": [["La", "4c", 0, 0.5, 0], ["La", "4e", 0, 0, 0.1813], ["Sb", "4e", 0, 0, 0.3637]], "relaxed_in": "r²SCAN+rVV10", "before_relaxation": {"source": "a measured one from the Crystallography Open Database", "space_group": "I4/mmm", "cell": {"a": 4.629, "c": 18.098}, "sites": [["La", "4c", 0, 0.5, 0], ["La", "4e", 0, 0, 0.1797], ["Sb", "4e", 0, 0, 0.3623]]}}, "notes_on_the_results": {"notes": ["The relaxed crystal is itself among the listed phases, one from the Materials Project, and the Materials Project or the COD lists a sample in its space group.", "The magnetic order is undecided, since the lowest states are too close to rank with confidence. DFT often gives a metal weak moments that the real one lacks, so this one's may not be real.", "Its states at the Fermi level have no value with spin–orbit coupling, since the ground state and the further runs with it and without it don't all have the same net moment, which may or may not be the coupling's doing."]}, "run_times": {"relaxation_and_ground_state": ["r²SCAN+rVV10 single point, 6 runs (6 atoms): from 4 s (243 k-points, light settings) to 32 s (432 k-points, spin-polarised, light settings) on 4 vCPUs (AMD EPYC), summing to 98 s.", "r²SCAN+rVV10 single point, 9 runs (spin-polarised): from 7 s (12 atoms, 144 k-points, light settings) to 29 s (24 atoms, 108 k-points, light settings) on 16 vCPUs (AMD EPYC), summing to 2.4 min.", "r²SCAN+rVV10 relaxation (6 atoms, 243 k-points, spin-polarised, 5 steps): 10 s on 16 vCPUs (AMD EPYC).", "r²SCAN+rVV10 single point with band energies (6 atoms, 512 k-points, bands at 127 k-points, spin-polarised): 22 s on 16 vCPUs (AMD EPYC).", "r²SCAN+rVV10 single point with density of states (6 atoms, 147 k-points, 1,176-point k-mesh for the density of states, spin-polarised): 14 s on 16 vCPUs (AMD EPYC).", "r²SCAN+rVV10+SOC single point with density of states (6 atoms, 147 k-points, 1,176-point k-mesh for the density of states): 79 s on 16 vCPUs (AMD EPYC).", "Together these used 77 vCPU-minutes."]}}